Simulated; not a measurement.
{"formula": "Li4RhIrO6", "space_group": "C2", "property": "refractive index and optical absorption", "method": {"name": "r²SCAN by independent particles, moved to HSE06's gap, without excitons, local fields, phonons or spin–orbit coupling", "program": "The DFT code (and the DFT code for the ground state's spin–orbit coupling)", "known_error": "We have no test on magnets, and in our tests on 54 other crystals with direct gaps over 1.2 eV, it missed the refractive index measured below the gap by 3% on average."}, "notes": ["Spin–orbit coupling, which is left out, may change the gap and this spectrum.", "The onsets share the error of HSE06's gap. In our one test on a magnet of a 4d or 5d metal HSE06's gap was about 2 eV wider than the measured one, and in 44 magnetic insulators of 3d metals it missed by 0.7 eV on average.", "The remaining notes are on the crystal's structure and ground state.", "The ground state's two gaps alone don't show whether spin–orbit coupling has inverted the bands.", "The magnetic orders were compared without spin–orbit coupling, which is strong on Ir, and can change which is lowest.", "r²SCAN can choose the wrong magnetic order, or give one to a crystal that really has none."], "caution": "Some of these results are doubtful; see the notes after them.", "structure": {"cell": {"a": 5.144, "b": 8.698, "c": 5.118, "beta": 110.02}, "sites": [["Li", "2a", 0, 0, 0], ["Li", "2a", 0, 0.3211, 0], ["Li", "2a", 0, 0.6632, 0], ["Li", "2b", 0, 0.1611, 0.5], ["Rh", "2b", 0, 0.8245, 0.5], ["Ir", "2b", 0, 0.4984, 0.5], ["O", "4c", 0.2406, 0.658, 0.7468], ["O", "4c", 0.2477, 0.4904, 0.27], ["O", "4c", 0.2462, 0.3373, 0.7308]], "relaxed_in": "r²SCAN", "starting_structure": "a calculated one from the Open Quantum Materials Database"}, "values": {"refractive_index_at_long_wavelengths": 3.01, "electronic_permittivity": 9.31, "refractive_index_at_589_nm": 1.72, "refractive_index_at_589_nm_by_polarisation": {"along b": 1.6, "at 6° from a": 1.85, "nearly perpendicular to the ab plane": 1.72}, "birefringence_at_long_wavelengths": 1.271, "birefringence_at_589_nm": 0.243, "abbe_number": null, "onset_of_direct_absorption_at_1_per_μm_eV": 1.23, "onset_above_band_gap_eV": 0.11, "onset_of_direct_absorption_at_10_per_μm_eV": 1.24, "direct_absorption_at_589_nm_per_μm": 44, "efficiency_of_an_ideal_solar_cell_0.5_μm_thick_by_direct_absorption_percent": 28.6}, "ground_state": {"method": "r²SCAN", "program": "The DFT code, and the DFT code for spin–orbit coupling, in r²SCAN's locally collinear form", "energy_above_hull_meV_per_atom": 1, "magnetic_order": "antiferromagnetic", "kind_of_order_is_decided_in_this_method": false}, "notes_on_the_results": {"notes": ["Every transition is moved up by 1.05 eV, which makes the least direct gap 1.23 eV, as in HSE06. The band gap in HSE06 is 1.12 eV, and without phonons nothing is absorbed between the two.", "The transition across r²SCAN's least direct gap is weak: its Kane energy 2|p|²/m is 0.04 eV, as a mean over polarisations. No transition at that point up to 3.0 eV higher has a mean Kane energy of 1 eV. But absorption is strong just above that gap, so the transition across the least direct gap doesn't describe the edge.", "Some polarisation reaches 1 per μm at 1.23 eV, and at 1.55 eV all of them do, a spread of 0.32 eV. The first polarisation lies at 3° from a and the last perpendicular to the ab plane, 88° apart.", "Up to 8 eV, the mean ε₂, smoothed by 0.1 eV, has peaks of 12 at 1.7 eV, 4.0 at 4.0 eV, 7.2 at 6.2 eV and 8.3 at 7.3 eV.", "Light of 589 nm lies above the direct gap, so the index there is the real part of a complex one, which we haven't tested and which can change fast with the wavelength. The mean index doesn't rise from 656 nm to 486, where it is 3.06 and 1.49, so it has no Abbe number.", "The mean indices, the absorption, its onsets and the efficiency are from n and k averaged over the three principal polarisations, whose permittivities are the eigenvalues of the complex tensor. The electronic permittivity is the mean of those eigenvalues in the static limit, and so needn't be the mean index squared. At 589 nm the three polarisations have indices of 1.60, 1.66 and 1.90, and coefficients 4πk/λ of 80, 12 and 39 per μm. The principal polarisations aren't all linear here, so their indices differ from those of linear ones, which give the birefringence. The onsets that are given for single polarisations are for linear ones, which needn't be these. Where the polarisations differ much, a real film or powder can be far from their mean, depending on its grains' size and orientation. Strong transitions at lower photon energies push at least one polarisation's ε₁ near or below zero there. Local fields and those transitions' lifetimes would move and weaken that resonance, so the values at this wavelength are only rough.", "Sunlight (AM1.5G) offers 43.7 mA/cm² above the band gap of 1.12 eV, of which a film 500 nm thick on a mirror, with no reflection at its front, absorbs 37.6 by direct transitions. With only the radiative loss of a perfect absorber with that gap, a film's efficiency would be 28.6%. That is as uncertain as the absorption near the edge.", "The shift exceeds the gap that it corrects, so the strength of the absorption near the edge is uncertain. Where that absorption is strong, the index is uncertain too, even at long wavelengths. In a magnet one shift for all transitions is crude, and those within an ion's own shell, which colour many such crystals, are missing. If p, d or f levels of Ir form a band edge, spin–orbit coupling mixes them, which can brighten a weak or forbidden transition, though not one that parity forbids, and can shrink the spread between polarisations.", "HSE06 can hold up moments and open a false gap in a compound of a 4d or 5d metal that is really a metal, as many ruthenates and molybdates are.", "The remaining notes are on the crystal's structure and ground state.", "The magnetic order is undecided, since the lowest states are too close to rank with confidence.", "Without a U, the gap in r²SCAN of a compound with moments on an open d shell can be several times too narrow.", "The two runs' gaps are 0.16 eV with the coupling and 0.07 eV without it. The gap with the coupling is given as it stands, so its difference from the ground state's own gap includes the change of PAW data. The spins' common axis was held where it started, and another may be lower in energy.", "With spin–orbit coupling, Ir's spin density can point many ways within each atom, and r²SCAN has no unique form for that. The run with it takes the locally collinear form, which follows the spin's direction at each point. The gap and Ir's spin can depend strongly on that choice, and on the code. The projected form, which is the DFT code's default and takes only the spin along one axis, tends to give narrower gaps, and the multicollinear form wider ones. None is known to be the most accurate."]}, "run_times": {"this_property": ["HSE06 single point with band energies (24 atoms, 32 k-points, bands at 5 k-points, spin-polarised): 36 s on 16 vCPUs (AMD EPYC).", "r²SCAN single point with independent-particle optics (24 atoms, 500 k-points, 158 bands, k·p interpolation between the k-points, spin-polarised): 1.7 min on 16 vCPUs (AMD EPYC).", "r²SCAN single point with independent-particle optics (24 atoms, 500 k-points, 1 k-point for the optics, 47 empty bands, spin-polarised): 71 s on 16 vCPUs (Intel Xeon).", "Together these used 56 vCPU-minutes."]}}